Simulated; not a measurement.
{"formula": "ZnIn2TeSe3", "space_group": "P1", "property": "point defect", "of": {"defect": "interstitial H"}, "method": {"name": "HSE06 supercell at one k-point, with the atoms held where r²SCAN+rVV10 left them after a search in PBEsol, and corrected for its size", "program": "VASP 6.6.1, with our DFT code for the band gap and the permittivities, and pydefect 0.10.1 for the correction", "known_error": "Hydrogen's levels were 0.09 eV from measured ones on average in eight semiconductors."}, "notes": ["Charges from +1 to −1 were calculated, in a supercell of 49 atoms whose images lie 11.0 Å apart. There, at one mean-value k-point, away from Γ, VASP relaxed twelve defect structures with PBEsol, and then, with r²SCAN+rVV10, the best at each charge that the defect held. A relaxation stops, often at its first step in the second functional, once it is predicted to gain under 4 meV more in the first or 8 meV in the second, and that gain is counted. One that runs out of steps may have up to 50 meV left. The size correction (after Kumagai and Oba) uses a static permittivity of 10.3 to 11.1 by axis.", "Only its likeliest places were calculated, so a lower one may have been missed. Only the nearest neighbours are listed, so longer bonds may be left out.", "The remaining notes are on the crystal's structure and ground state.", "The gap in r²SCAN+rVV10 is typically 20 to 30% too narrow, by our tests."], "values": {"host_band_gap_eV": 1.66, "stable_charges": [1, -1], "transition_levels": [{"charges": "+1/-1", "above_valence_band_eV": 1.48, "below_conduction_band_eV": 0.18}]}, "structure": {"cell": {"a": 5.817, "b": 5.836, "c": 7.105, "alpha": 113.3, "beta": 113.18, "gamma": 90.82}, "sites": [["Zn", "1a", 0, 0, 0], ["In", "1a", 0.2588, 0.7745, 0.5139], ["In", "1a", 0.4881, 0.5154, 0.0026], ["Te", "1a", 0.8619, 0.3536, 0.2822], ["Se", "1a", 0.0892, 0.1414, 0.7466], ["Se", "1a", 0.385, 0.9214, 0.26], ["Se", "1a", 0.6464, 0.6243, 0.7455]], "relaxed_in": "r²SCAN+rVV10", "starting_structure": "a calculated one from the Open Quantum Materials Database"}, "ground_state": {"method": "r²SCAN+rVV10", "program": "our DFT code", "energy_above_hull_meV_per_atom": 9, "magnetic_order": "none"}, "notes_on_the_results": {"notes": ["VASP then ran HSE06 on three of the defect's structures and on the perfect cell, with the atoms held. Those are the states that were stable in r²SCAN or might become so, and the hybrid hasn't tested any other charge. The valence-band top is the perfect cell's highest level, moved by r²SCAN's step from its k-point to the true top, and the gap of 1.7 eV is HSE06's by our DFT code. These values leave out spin–orbit coupling, which narrows the ground state's gap by 0.10 eV.", "As the Fermi level rises through the gap, the defect's charge goes from +1 to −1. (+1/−1) lies 1.48 eV above the valence-band top and 0.18 eV below the conduction-band bottom. It takes more than one electron at once (negative U), and there the charge 0 lies 0.16 eV higher by a hydrogen-like estimate.", "Counting from the valence-band top, the study from r²SCAN+rVV10's energies, in the same gap, has (+1/−1) at 1.30 eV.", "At a charge of +1, it has 1 Se at 1.51 Å. At a charge of −1, it has 2 In at 1.88 to 2.10 Å."]}, "run_times": {"this_property": ["Our DFT code, r²SCAN single point (7 atoms, 4×4×4 k-mesh): 17 s on 4 vCPUs (AMD EPYC).", "Our DFT code, r²SCAN single point (7 atoms, 240 k-points): 18 s on 16 vCPUs (AMD EPYC).", "Our DFT code, r²SCAN single point with band energies (7 atoms, 4×4×4 k-mesh, bands at 196 k-points): 18 s on 16 vCPUs (AMD EPYC).", "Our DFT code, r²SCAN single point with band energies (7 atoms, 4×4×4 k-mesh, bands at 7 k-points): 17 s on 4 vCPUs (AMD EPYC).", "Our DFT code, HSE06 single point with band energies (7 atoms, 100 k-points, bands at 2 k-points): 4.0 min on 16 vCPUs (AMD EPYC).", "Our DFT code, r²SCAN single point with band energies (7 atoms, 100 k-points, bands at 4 k-points): 18 s on 4 vCPUs (AMD EPYC).", "Our DFT code, r²SCAN DFPT Γ-point phonons, permittivity and Born charges with their ground state (7 atoms, 150 k-points, 648-point k-mesh for the density and further k-points of its own for the field's response): 4.7 min on 16 vCPUs (AMD EPYC).", "pydefect, finite-size charge corrections, 21 runs: 2 to 3 s each on 4 vCPUs, summing to 47 s.", "Its runs, timed or not, include those on the perfect crystal, and the semilocal search for the defect's structures."]}}